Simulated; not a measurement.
{"formula": "NaNbO3", "space_group": "Pnma", "property": "effective masses", "method": {"name": "r²SCAN without spin–orbit coupling or phonons, as the bare bands' conductivity masses, averaged over each edge's carriers at 300 K", "program": "The DFT code and BoltzTraP2 26.3.1", "known_error": "We have no test on bands as narrow as its holes', whose masses depend strongly on the functional, and whose real carriers often hop as small polarons, while in our tests the electrons' masses of 12 semiconductors were 8% off HSE06's."}, "notes": ["A carrier's mass is the harmonic mean over directions.", "The distance to the next band is the least at one k-point, among the states within 0.1 eV of the edge.", "Coordinates of k are in the reciprocal axes of the conventional cell.", "The remaining notes are on the crystal's structure and ground state.", "The gap in r²SCAN is typically 20 to 30% too narrow, by our tests."], "values": {"electron_mass_mₑ": 0.54, "electron_masses_by_direction_mₑ": {"along b": 0.42, "along a": 0.63, "along c": 0.65}, "electron_density_of_states_mass_mₑ": 1.6, "effective_density_of_conduction_states_at_300_K_per_cm3": 5.3e+19, "conduction_bottom_at": "Γ", "distance_to_the_next_conduction_band_eV": 0.0, "hole_mass_mₑ": 4.3, "hole_masses_by_direction_mₑ": {"along b": 3.4, "along c": 4.9, "along a": 5.1}, "hole_density_of_states_mass_mₑ": 14, "effective_density_of_valence_states_at_300_K_per_cm3": 1.3e+21, "valence_top_at": "near k = (0.1, 0, 0.13)", "distance_to_the_next_valence_band_eV": 0.0}, "structure": {"cell": {"a": 5.525, "b": 7.773, "c": 5.454}, "sites": [["Na", "4c", 0.0277, 0.25, 0.495], ["Nb", "4a", 0, 0, 0], ["O", "4c", 0.4851, 0.25, 0.5706], ["O", "8d", 0.2117, 0.5362, 0.7106]], "relaxed_in": "r²SCAN", "starting_structure": "a calculated one from the Materials Project"}, "ground_state": {"method": "r²SCAN", "program": "dft", "energy_above_hull_meV_per_atom": 7, "magnetic_order": "none"}, "notes_on_the_results": {"notes": ["Two bands meet at the conduction bottom, to within 5 meV.", "The remaining notes are on the crystal's structure and ground state.", "The crystal lies 7 meV per atom above another structure of this formula, a measured one (COD 9013407) in space group R3c."]}, "run_times": {"this_property": ["r²SCAN single point with band energies, 6 runs (20 atoms, 36 k-points): from 10 s (bands at 50 k-points) to 34 s (bands at 320 k-points) on 16 vCPUs (Intel Xeon), summing to 2.1 min.", "r²SCAN single point with band energies (20 atoms, 36 k-points, bands at 1 k-point): 9 s on 4 vCPUs (Intel Xeon).", "BoltzTraP2, band interpolation and Boltzmann transport (20 atoms, 12 bands, 792 irreducible k-points): 23 s on 4 vCPUs (Intel Xeon).", "Together these used 36 vCPU-minutes."]}}